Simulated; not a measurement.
{"formula": "IrP3", "space_group": "Im-3", "property": "point defect", "of": {"defect": "Se on P's site"}, "method": {"name": "r²SCAN supercell at one k-point, searched from several starting structures in PBEsol, corrected for its size, and set against HSE06's band edges", "program": "VASP 6.6.1, with our DFT code for the band edges and the permittivity, and pydefect 0.10.1 for the correction", "known_error": "Twenty donors' levels were 0.15 eV from measured ones on average, but the seven deeper than 0.1 eV were 0.4 off and the worst 1.4; formation energies were 0.5 eV off for Schottky and Frenkel pairs, nearly all in halides, and a like calculation of neutral oxygen vacancies was 0.8 eV off."}, "notes": ["Charges from +1 to −1 were calculated, in a supercell of 64 atoms whose images lie 11.4 Å apart. There, at one mean-value k-point, away from Γ, VASP relaxed ten defect structures with PBEsol, and then, with r²SCAN, the best at each charge that the defect held. A relaxation stops, often at its first step in the second functional, once it is predicted to gain under 4 meV more in the first or 8 meV in the second, and that gain is counted. One that runs out of steps may have up to 50 meV left. The size correction (after Kumagai and Oba) uses a static permittivity of 15.9."], "caution": "Some of these results are doubtful; see the notes after them.", "structure": {"cell": {"a": 8.043}, "sites": [["Ir", "8c", 0.25, 0.25, 0.25], ["P", "24g", 0, 0.1392, 0.3542]], "relaxed_in": "r²SCAN", "starting_structure": "a calculated one from the Materials Project"}, "values": {"host_band_gap_eV": 0.72, "stable_charges": [1, 0, -1], "transition_levels": [{"charges": "+1/0", "above_valence_band_eV": 0.09, "below_conduction_band_eV": 0.63}, {"charges": "0/-1", "above_valence_band_eV": 0.19, "below_conduction_band_eV": 0.53}], "formation_energy_with_fermi_level_at_valence_band_top_eV": {"+1": 1.23, "0": 1.32, "-1": 1.51}, "formation_energy_with_fermi_level_in_mid_gap_eV": 1.15, "growth_for_these_energies": {"favours_the_defect": "most", "chemical_potentials_from_elements_at_0_K_eV": {"Se": 0.0, "P": -0.35}, "in_equilibrium_with": ["elemental Se", "solid IrPSe from our own calculations"]}, "unpaired_electrons": {"+1": 0, "0": 1, "-1": 0}, "capture_of_a_carrier": {"charge_before": 0, "captures": "electron", "zero_phonon_line_eV": 0.53, "relaxation_energy_eV": 0.32, "mean_phonon_energy_meV": 24, "huang_rhys_factor": 13.2, "classical_barrier_to_nonradiative_capture_eV": 0.04, "emission_peak_if_radiative_eV": null, "emission_width_at_300_K_eV": null}}, "ground_state": {"method": "r²SCAN", "program": "our DFT code", "energy_above_hull_meV_per_atom": 0, "magnetic_order": "none"}, "notes_on_the_results": {"notes": ["Aligned by the mean electrostatic potential, HSE06's valence-band top lies 0.25 eV below r²SCAN's, and its conduction-band bottom 0.16 eV above r²SCAN's, whose gap is 0.31 eV with the supercell's settings. These values leave out spin–orbit coupling, which widens the ground state's gap by 0.06 eV. Unless it is said below, a deep level stays put while those edges move, so its depth changes by that edge's shift.", "At a charge of +1, it has 2 P at 2.33 to 2.47 Å and 2 Ir at 2.43 Å, where P had 2 P at 2.24 to 2.35 Å and 2 Ir at 2.35 Å. At a charge of 0, with one unpaired electron and 39% of the atoms' spin on one P, it has 1 P at 2.25 Å and 2 Ir at 2.42 Å, where P had 2 P at 2.24 to 2.35 Å and 2 Ir at 2.35 Å (of which 1 P is now 2.82 Å away). At a charge of −1, it has 1 P at 2.26 Å and 2 Ir at 2.44 Å, where P had 2 P at 2.24 to 2.35 Å and 2 Ir at 2.35 Å (of which 1 P is now 3.30 Å away), and one P atom has moved 1.0 Å away from the defect's site.", "At a charge of 0 the defect can capture an electron from the conduction-band bottom, which frees 0.53 eV. The atoms then move, by 3.4 amu^½ Å in mass-weighted distance, and give 0.32 eV to phonons, so the emission peaks at 0.21 eV. By the forces that set off that motion, the phonons' mean energy is 24 meV, and so the Huang–Rhys factor is 13. That makes the band 0.21 eV wide at half its height in the cold, and 0.31 eV at 300 K. The two states' parabolas cross 0.04 eV up, which is the classical barrier to capture without light. Any error in HSE06's gap passes into these energies. Stiff modes rule the phonons' mean energy, so the Huang–Rhys factor is a lower bound. By these energies so much of what the capture frees goes to phonons that it would hardly give light, so its peak and width are only for information. In our tests in GaN, this method's emission peaks were 0.15 to 0.9 eV too low.", "The level (+1/0) lies inside r²SCAN's own valence band, and would leave the gap if it moved with that edge to HSE06's. The level (+1/0) lies so near the valence-band top that the charge +1 may not be stable. The charge 0 is stable by only 0.05 eV, which is within this method's error, so it may not be stable at all. Only the nearest neighbours are listed, so longer bonds may be left out.", "The remaining notes are on the crystal's structure and ground state.", "In r²SCAN, a gap as narrow as this crystal's is often half the real one, or less."]}, "run_times": {"this_property": ["Our DFT code, r²SCAN single point (16 atoms, 32 k-points): 8 s on 4 vCPUs (AMD EPYC).", "Our DFT code, HSE06 single point with band energies (16 atoms, 4×4×4 k-mesh, bands at 2 k-points): 63 s on 16 vCPUs (AMD EPYC).", "Our DFT code, r²SCAN single point with band energies (16 atoms, 5×5×5 k-mesh, bands at 4 k-points): 10 s on 4 vCPUs (AMD EPYC).", "Our DFT code, r²SCAN DFPT Γ-point phonons, permittivity and Born charges with their ground state (16 atoms, 6×6×6 k-mesh, further k-points of its own for the field's response): 79 s on 16 vCPUs (AMD EPYC).", "pydefect, finite-size charge corrections, 11 runs: 2 to 3 s each on 4 vCPUs (AMD EPYC), summing to 30 s.", "Its runs, timed or not, include those on the perfect crystal, and any on an element, but not those behind its hull of competing phases."]}}